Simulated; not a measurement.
{"formula": "NaGe3P3", "space_group": "Pmc2_1", "property": "relaxed structure and ground state", "method": {"name": "revPBE", "program": "dft", "in_general": "The crystal is relaxed with density functional theory in a plane-wave PAW code, using revPBE, a GGA functional, with spin. DFT starts from a learned potential's guess (PET-MAD or PET-OMat) where that lies near the starting structure, and from the starting structure too where the guess goes far. A few collinear magnetic orders are tried wherever a moment survives, and the relaxation keeps the starting symmetry unless such an order lowers it. All this is at 0 K, for perfectly ordered crystals, without zero-point energy, spin–orbit coupling, a Hubbard U or long-range dispersion forces."}, "values": {"volume_Å3_per_atom": 24.4, "density_g_per_cm3": 3.25, "formation_energy_eV_per_atom": -0.194, "band_gap_eV": 1.23, "least_direct_gap_eV": 1.52, "magnetic_order": "none"}, "structure": {"cell": {"a": 3.686, "b": 8.644, "c": 10.719}, "sites": [["Na", "2a", 0, 0.13, 0], ["Ge", "2a", 0, 0.207, 0.2871], ["Ge", "2a", 0, 0.5025, 0.8487], ["Ge", "2b", 0.5, 0.3243, 0.5822], ["P", "2a", 0, 0.2792, 0.7164], ["P", "2b", 0.5, 0.1345, 0.424], ["P", "2b", 0.5, 0.4317, 0.9823]], "relaxed_in": "revPBE", "starting_structure": "a measured one from the Crystallography Open Database", "before_relaxation": {"space_group": "Pmc2_1", "cell": {"a": 3.628, "b": 8.407, "c": 10.332}, "sites": [["Na", "2a", 0, 0.13, 0], ["Ge", "2a", 0, 0.2058, 0.277], ["Ge", "2a", 0, 0.4969, 0.8549], ["Ge", "2b", 0.5, 0.3148, 0.588], ["P", "2a", 0, 0.2654, 0.7242], ["P", "2b", 0.5, 0.1288, 0.423], ["P", "2b", 0.5, 0.4323, 0.9948]]}}, "measured": ["Measured at 93 K: a = 3.628 Å, b = 8.407 Å and c = 10.332 Å (Feng et al., Dalton Transactions, 2011; COD 7017702). The relaxed volume is 8.4% larger. In the measured cell, the relaxed fractional coordinates put every atom within 0.14 Å of its measured place. One Ge atom's nearest Na in the measured crystal lies at 2.93 Å, and in the relaxed one those two lie 3.15 Å apart. Either the calculation or the measurement may be at fault, since published coordinates are often much less sure than the cell."], "notes_on_the_results": {"notes": ["Relaxed NaGe₃P₃: space group Pmc2_1, 14 atoms in the primitive cell, 24.40 Å³ per atom, 3.25 g/cm³", "Neighbours: Na has 5 P (2 at 3.05, 2 at 3.20 and 1 at 3.30 Å) and 1 Ge at 3.15 Å. Ge1 has 2 P at 2.44 Å, 1 Ge at 2.60 Å and 1 Na at 3.15 Å. Ge2 has 3 P (1 at 2.40 and 2 at 2.41 Å) and 1 Ge at 2.60 Å [GeP₃, with angles of 98 and 100°]. Ge3 has 4 P (1 at 2.36 and 3 at 2.37 Å) [GeP₄ tetrahedron, angles 102 to 115°]. P1 has 3 Ge (2 at 2.37 and 1 at 2.40 Å) and 1 Na at 3.30 Å. P2 and P3 have 3 Ge at 2.36 to 2.44 Å and 2 Na at 3.05 to 3.20 Å. The shortest Na–Na distance is 3.69 Å.", "Formation energy: −0.194 eV per atom, from bcc Na (space group Im-3m), Ge (space group Fd-3m) and black P (space group Cmce; measured enthalpies usually start from red P or else from white P, which lies higher).", "Magnetism: no moments survive from a start with parallel spins.", "Band gap (revPBE): 1.23 eV, indirect, from a point near k = (0, 0, 0.44) to the zone-boundary point k = (0.5, 0, 0). The least direct gap is 1.52 eV, at a point near k = (0, 0, 0.39). Here k is in the reciprocal axes of the conventional cell."]}, "run_times": {"this_calculation": ["revPBE single point, 2 runs (14 atoms): 34 s (32 k-points, spin-polarised) and 44 s (120 k-points) on 4 vCPUs (Intel Xeon).", "revPBE relaxation (14 atoms, 32 k-points, 9 steps): 73 s on 4 vCPUs (Intel Xeon).", "revPBE single point with band energies, 3 runs (14 atoms, 36 k-points): from 19 s (bands at 7 k-points) to 98 s (bands at 72 k-points) on 4 vCPUs (Intel Xeon), summing to 2.5 min.", "Together these used 20 vCPU-minutes."]}}